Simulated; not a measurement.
{"formula": "SrMg2IrZn", "space_group": "P4/mmm", "property": "relaxed structure and formation energy", "method": {"name": "r²SCAN", "program": "dft", "known_error": "On alloys and other crystals with few anions or none in our tests, it missed measured formation enthalpies by 0.05 eV per atom and volumes by 1.5% on average. Its competing phases and elements may have used any of our builds. Put on one zero, their energies agreed within 0.13 meV per atom in nine of ten, but about one magnetic run in fifty ended in another state."}, "notes": ["A learned potential took the relaxation's first steps, and DFT finished it. No distortion of lower symmetry was looked for, except any that an order of spins or orbitals brings, so the crystal may be unstable against one.", "The values with spin–orbit coupling rest on a further run, with no atom moved. All the others leave it out.", "The hull is built from a list of measured and predicted phases of these elements, in the same method. Most of those were relaxed by a learned potential and then loosely by DFT, which in a few left the potential's cell as it was.", "In our tests the cohesive energies of 22 transition metals missed by 0.4 eV per atom on average, and a compound carries its elements' errors in proportion.", "The states at the Fermi level are averaged over about 0.1 eV.", "The formation energy is relative to fcc Sr (ferromagnetic in r²SCAN, unlike the real metal; the moments lower that metal by about 8 meV per Sr atom), hcp Mg, fcc Ir and hcp Zn.", "Our list of phases has no other structure of this formula, so none was compared."], "values": {"formation_energy_eV_per_atom": -0.266, "energy_above_hull_meV_per_atom": 68, "cohesive_energy_eV_per_atom": 3.03, "band_gap_eV": 0.0, "states_at_fermi_level_per_eV_per_atom": 0.42, "unenhanced_sommerfeld_coefficient_mJ_per_K2_per_mol_of_atoms": 0.99, "density_g_per_cm3": 5.36, "volume_Å3_per_atom": 24.42, "magnetic_order": "none", "formation_energy_with_spin_orbit_eV_per_atom": -0.257, "band_gap_with_spin_orbit_eV": 0.0, "states_at_fermi_level_with_spin_orbit_per_eV_per_atom": 0.44, "dimensions_of_bonding": 3, "is_polar": false, "nearest_neighbours_Å": {"Ir–Zn": 2.47, "Mg–Ir": 2.49, "Sr–Mg": 3.5}, "neighbours": {"Sr": "8 Mg at 3.50 Å and 4 Zn at 3.52 Å [cuboctahedron]", "Mg": "2 Ir at 2.49 Å (180° apart), 4 Sr at 3.50 Å, 4 Zn at 3.50 Å and 4 Mg at 3.52 Å", "Ir": "2 Zn at 2.47 Å and 4 Mg at 2.49 Å", "Zn": "2 Ir at 2.47 Å (180° apart), 8 Mg at 3.50 Å and 4 Sr at 3.52 Å"}, "lowest_mixture_of_other_formulas": [{"formula": "Mg2IrZn", "space_group": "Cmcm", "share_of_atoms": 0.48, "formation_energy_eV_per_atom": -0.406, "structure_is_by_analogy": true}, {"formula": "Sr3IrZn2", "space_group": "Pnma", "share_of_atoms": 0.24, "formation_energy_eV_per_atom": -0.308, "structure_is_from": "Alexandria"}, {"formula": "SrMg2Ir", "space_group": "Cmcm", "share_of_atoms": 0.16, "formation_energy_eV_per_atom": -0.323, "structure_is_from": "OQMD"}, {"formula": "SrMg2", "space_group": "P6_3/mmc", "share_of_atoms": 0.12, "formation_energy_eV_per_atom": -0.111, "structure_is_from": "the Materials Project"}], "energy_above_that_mixture_meV_per_atom": 68}, "structure": {"cell": {"a": 4.977, "c": 4.93}, "sites": [["Sr", "1a", 0, 0, 0], ["Mg", "2e", 0, 0.5, 0.5], ["Ir", "1d", 0.5, 0.5, 0.5], ["Zn", "1c", 0.5, 0.5, 0]], "relaxed_in": "r²SCAN", "before_relaxation": {"source": "a calculated one from the Alexandria database", "space_group": "P4/mmm", "cell": {"a": 5.015, "c": 4.985}, "sites": [["Sr", "1a", 0, 0, 0], ["Mg", "2e", 0, 0.5, 0.5], ["Ir", "1d", 0.5, 0.5, 0.5], ["Zn", "1c", 0.5, 0.5, 0]]}}, "notes_on_the_results": {"notes": ["No lower state came from starting with parallel spins."]}, "run_times": {"relaxation_and_ground_state": ["The learned potential PET-MAD, first guess at the structure, which DFT may not use (5 atoms): 11 s on 4 vCPUs (AMD EPYC).", "r²SCAN single point, 5 runs (5 atoms): from 11 s (250 k-points, light settings) to 18 s (686 k-points) on 4 vCPUs (Intel Xeon), summing to 74 s.", "r²SCAN relaxation, 2 runs (5 atoms): 18 s (320 k-points, 5 steps) and 23 s (686 k-points, 4 steps) on 4 vCPUs (Intel Xeon).", "r²SCAN single point with band energies (5 atoms, 360 k-points, bands at 186 k-points): 14 s on 4 vCPUs (Intel Xeon).", "r²SCAN single point with density of states (5 atoms, 128 k-points, 1,024-point k-mesh for the density of states): 18 s on 4 vCPUs (Intel Xeon).", "r²SCAN+SOC single point with density of states (5 atoms, 128 k-points, 1,024-point k-mesh for the density of states): 12 s on 16 vCPUs (Intel Xeon).", "Together these used 14 vCPU-minutes."]}}